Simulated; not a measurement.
{"formula": "Er2Ge2O7", "space_group": "P4_12_12", "property": "point defect", "of": {"defect": "Cl on O's site", "site": ["O", "8b", 0.0645, 0.6623, 0.179]}, "method": {"name": "r²SCAN supercell at one k-point, searched from several starting structures in PBEsol, relaxed in VASP, given its energies by single points in our DFT code, corrected for its size, and set against HSE06's band edges", "program": "VASP 6.6.1 for the supercells' structures, with our DFT code for their energies, our DFT code for the band edges and the permittivity, and pydefect 0.10.1 for the correction", "known_error": "Twenty donors' levels were 0.15 eV from measured ones on average, but the seven deeper than 0.1 eV were 0.4 off and the worst 1.4; formation energies were 0.5 eV off for Schottky and Frenkel pairs, nearly all in halides, and a like calculation of neutral oxygen vacancies was 0.8 eV off. All those tests but the oxygen vacancies' had VASP's energies for the supercells, and not our DFT code's. The cells weren't relaxed again in our DFT code, which would usually change the energies only slightly."}, "notes": ["Aligned by the mean electrostatic potential, HSE06's valence-band top lies 0.79 eV below r²SCAN's, and its conduction-band bottom 0.34 eV above r²SCAN's, whose gap is 4.65 eV with the supercell's settings. The 4f electrons of Er are held in the core, so any band edge, level or trapping that they would bring is left out. Unless it is said below, a deep level stays put while those edges move, so its depth changes by that edge's shift.", "The remaining notes are on the crystal's structure and ground state.", "A real form can lie above another if it is made at high pressure or temperature. DFT can also misrank two forms, as r²SCAN puts rutile above anatase, and hcp Co above bcc.", "Er is calculated as trivalent, with its 4f electrons held in the core, so their moment and levels are left out. Its PAW file is pslibrary's, regenerated with an added f projector that was set by agreement with VASP.", "The gap in r²SCAN is usually too narrow, but the 4f levels that are left out, above all Pr's and Tb's, can really lie inside a wide gap, and make the real one narrower still."], "caution": "Some of these results are doubtful; see the notes after them.", "values": {"host_band_gap_eV": 5.77, "stable_charges": null, "transition_levels": [{"charges": "+1/0", "above_valence_band_eV": null, "below_conduction_band_eV": null}, {"charges": "0/-1", "above_valence_band_eV": null, "below_conduction_band_eV": null}], "formation_energy_with_fermi_level_at_valence_band_top_eV": {"+1": -1.57, "0": null, "-1": 7.04}, "formation_energy_with_fermi_level_in_mid_gap_eV": 1.32, "growth_for_these_energies": {"favours_the_defect": "most", "chemical_potentials_from_elements_at_0_K_eV": {"Cl": -1.45, "O": -2.73}, "in_equilibrium_with": ["elemental Ge", "solid GeO₂ from the Materials Project", "solid ErOCl (structure by analogy)"]}, "unpaired_electrons": {"+1": 0, "0": 1, "-1": 0}}, "structure": {"cell": {"a": 6.754, "c": 12.304}, "sites": [["Er", "8b", 0.1265, 0.3546, 0.1145], ["Ge", "8b", 0.1005, 0.151, 0.6315], ["O", "4a", 0.8041, 0.8041, 0], ["O", "8b", 0.0342, 0.0778, 0.872], ["O", "8b", 0.0645, 0.6623, 0.179], ["O", "8b", 0.1432, 0.3192, 0.2942]], "relaxed_in": "r²SCAN", "starting_structure": "a measured one from the Crystallography Open Database"}, "ground_state": {"method": "r²SCAN", "program": "our DFT code", "energy_above_hull_meV_per_atom": 16, "magnetic_order_without_4f_moments": "none"}, "notes_on_the_results": {"notes": ["Charges from +1 to −1 were calculated, in a supercell of 88 atoms whose images lie 9.6 Å apart. There, at one mean-value k-point, away from Γ, VASP relaxed twelve defect structures with PBEsol, and then, with r²SCAN, the best at each charge that the defect held. A relaxation stops, often at its first step in the second functional, once it is predicted to gain under 4 meV more in the first or 8 meV in the second, and that gain is counted. One that runs out of steps may have up to 50 meV left. The size correction (after Kumagai and Oba) uses a static permittivity of 10.1 to 11.7 by axis. Of three sites it is on the one that is lowest at a charge of +1, by 0.26 and 0.57 eV in PBEsol. Its other charges were started only there, and on another site its levels may differ. Of the four sites that O has, only three were calculated.", "The formation energies and levels are from single points in our DFT code with r²SCAN, at the same k-point, on the structures that VASP relaxed: the perfect cell's and the defect's at charges of +1, 0 and −1, and also as the trapped electron distorts it. The elements' energies are our DFT code's too, as the chemical potentials are. The structures, the spins, the orbitals that decide which states count and the relaxation that follows a capture are VASP's. So are r²SCAN's own gap and band edges above. Our DFT code holds the 4f electrons of Er in the core too, with an f projector that was set by agreement with VASP.", "The charges' crossing (+1/−1) lies 4.31 eV above the valence-band top.", "At a charge of +1, it has 3 Er at 2.58 to 2.94 Å, 1 Ge at 2.67 Å and 7 O at 2.77 to 3.05 Å, where O had 1 Ge at 1.78 Å, 3 Er at 2.26 to 2.52 Å and 7 O at 2.59 to 3.12 Å, and lies 0.5 Å off the site, and one Ge atom has moved 1.1 Å away from the defect's site. At a charge of −1, it has 3 Er at 2.53 to 2.74 Å, 7 O at 2.71 to 3.08 Å and 1 Ge at 2.90 Å, where O had 1 Ge at 1.78 Å, 3 Er at 2.26 to 2.52 Å and 7 O at 2.59 to 3.12 Å, and lies 0.3 Å off the site, and one Ge atom has moved 1.3 Å away from the defect's site. At a charge of 0 the defect has the localised electron. 38% of its orbital is on one Ge, with 36% in all on three O nearby. The Ge's 4 bonds to O, of 1.75 to 1.84 Å, lengthen by between 0.03 and 0.24 Å. The Ge moves 0.24 Å relative to those neighbours.", "The following capture's numbers are only for information, and aren't settled, since the energy of one of its two charges isn't. At a charge of 0 the defect can capture a hole from the valence-band top, which frees 4.17 eV. The atoms then move, by 5.1 amu^½ Å in mass-weighted distance, and give 1.78 eV to phonons, so the emission peaks at 2.38 eV. Of that relaxation, 0.32 eV is the correction for the cell's size, mostly for the ions' polarisation beyond it. The motion and its forces are only those within the cell. By the forces that set off that motion, the phonons' mean energy is 51 meV, and so the Huang–Rhys factor is 35. That makes the band 0.71 eV wide at half its height in the cold, and 0.82 eV at 300 K. The two states' parabolas cross 0.79 eV up, which is the classical barrier to capture without light. Any error in HSE06's gap passes into these energies.", "At a charge of 0 the electron is loosely trapped. In our tests such ones came out up to 1.1 eV deeper than in HSE06, so that charge's energy and levels aren't settled.", "These numbers aren't settled, and are only for information. The charges that came out stable are +1, 0 and −1. With the Fermi level at the valence-band top, the formation energy came out at 2.60 eV at a charge of 0. A localised carrier's energy is from an orbital of the distorted cell without it, and moves with its band edge from r²SCAN to HSE06. Counted from the valence-band top, the runs put the level (+1/0) at 4.17 eV and the level (0/−1) at 4.45 eV.", "Cl₂ and O₂ are taken as no richer than at 1000 K and 1 bar, and all else is at 0 K. With the Fermi level less than 1.57 eV above the valence-band top its energy is below zero, so it would form until it had pushed the Fermi level back. The supercell's shape and volume were held, and the strain around this Cl reaches its images, so the formation energies may be too high or too low.", "Only the nearest neighbours are listed, so longer bonds may be left out. HSE06 often makes so wide a gap too narrow, by a few tenths of an eV or, in the widest, by over 2 eV, so levels may lie further from one edge or both than is given, and one just inside the true gap may be missed. The edges' error also passes into the formation energies of charged states, and of those with a shallow or localised carrier.", "The remaining notes are on the crystal's structure and ground state.", "The crystal lies 16 meV per atom above another structure of this formula, one built by analogy with a form of Ho₂Ge₂O₇, in space group Fd-3m."]}, "run_times": {"this_property": ["Our DFT code, r²SCAN single point (44 atoms, 16 k-points): 27 s on 4 vCPUs (Intel Xeon).", "Our DFT code, HSE06 single point (44 atoms, 8 k-points): 1.7 min on 16 vCPUs (Intel Xeon).", "Our DFT code, r²SCAN single point with band energies (44 atoms, 75 k-points, bands at 4 k-points): 20 s on 16 vCPUs (Intel Xeon).", "Our DFT code, r²SCAN DFPT Γ-point phonons, permittivity and Born charges with their ground state (44 atoms, 16 k-points, 72-point k-mesh for the field's response in a reduced basis): 38 min on 16 vCPUs (Intel Xeon).", "pydefect, finite-size charge corrections, 20 runs: 2 to 4 s each on 4 vCPUs (AMD EPYC), summing to 46 s.", "Our DFT code, r²SCAN single point, 5 runs (88 atoms, 1 k-point): from 11 s to 2.3 min (spin-polarised) on 16 vCPUs (Intel Xeon), summing to 3.8 min.", "Our DFT code, r²SCAN single point with band energies (44 atoms, 75 k-points, bands at 12 k-points): 54 s on 16 vCPUs (Intel Xeon).", "Its runs, timed or not, include those on the perfect crystal, and any on an element, but not those behind its hull of competing phases."]}}